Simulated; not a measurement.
{"formula": "LaTe", "space_group": "Fm-3m", "property": "the elastic constants, and the bulk, shear and Young's moduli", "method": {"name": "small strains, starting from the crystal as relaxed in vdW-DF2", "program": "VASP 6.6.1", "run_in": "vdW-DF2", "as_run": ["VASP strained the relaxed crystal, in vdW-DF2."], "in_general": "The cell is strained slightly along each independent direction, its atoms are relaxed, and the elastic constants are read from the stresses, in the ground state's own method and magnetic order. The moduli are Hill's means for a dense polycrystal at 0 K. They say how a perfect crystal gives at first, and nothing of when it yields or breaks. Our DFT code, VASP or ABINIT gives the forces and stresses, and our own scripts fit the constants to them. Outside our DFT code they also relax the atoms, and they correct VASP's stress for its cutoff."}, "notes": ["VASP strained the relaxed crystal, in vdW-DF2."], "caution": "Some of these results are doubtful; see the notes after them.", "values": {"bulk_modulus_in_GPa": 46, "shear_modulus_in_GPa": 19, "Young's_modulus_in_GPa": 50}, "structure": {"cell": {"a": 6.687}, "sites": [["La", "4a", 0, 0, 0], ["Te", "4b", 0.5, 0.5, 0.5]], "relaxed_in": "vdW-DF2", "starting_structure": "a measured one from the Crystallography Open Database"}, "notes_on_the_results": {"notes": ["Elastic constants in GPa (atoms relaxed under strains of about 2%): C₁₁ = 113, C₁₂ = 12.7, C₄₄ = 8.6.", "A polycrystal, by Hill's mean: bulk modulus 46.2 GPa, shear modulus 19.1 GPa, Young's modulus 50.4 GPa, Poisson's ratio 0.32. The crystal is so anisotropic that the mean is only a rough guide, since Reuss's and Voigt's bounds put the shear modulus between 12.9 and 25.3 GPa."]}, "run_times": {"this_calculation": ["The learned potential PET-OMat, finite-difference Hessian to precondition DFT's relaxation, 2 runs (2 atoms): 1 s each on 4 vCPUs (AMD EPYC).", "VASP, vdW-DF2 relaxation in a fixed cell for the elastic constants, 2 runs (2 atoms, 17×17×17 k-mesh, 1 step): 65 s to 1.8 min each on 16 vCPUs (AMD EPYC).", "Together these used 45 vCPU-minutes."]}}